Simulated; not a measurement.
{"formula": "Ag3Zn12Ga", "space_group": "P4/mmm", "property": "plasma frequency and Fermi velocity", "method": {"name": "r²SCAN", "program": "The DFT code and BoltzTraP2 26.3.1", "known_error": "In our tests on 28 metals, its plasma frequencies missed the measured ones by 13% in the median and were mostly too high, most of all in the magnets Fe and FeSn, at 1.7 and 2.6 times the measured."}, "notes": ["BoltzTraP2 interpolated the bands from 10008 irreducible k-points. The sums over the Fermi surface are at 300 K, without spin–orbit coupling. The plasma frequency is Drude's, unscreened. All electrons are taken to have one mean free path λ, which isn't calculated. Correlations that make electrons heavier are left out."], "values": {"plasma_frequency_eV": 8.54, "rms_fermi_velocity_1e5_m_per_s": 12.1, "resistivity_times_mean_free_path_1e-16_ohm_m2": 8.76, "lowest_plasma_frequency_eV": 7.88, "highest_plasma_frequency_eV": 8.85, "resistivity_times_mean_free_path_along_best_axis_1e-16_ohm_m2": 8.04, "resistivity_times_mean_free_path_along_worst_axis_1e-16_ohm_m2": 10.7}, "structure": {"cell": {"a": 3.889, "c": 15.785}, "sites": [["Ag", "1a", 0, 0, 0], ["Ag", "2g", 0, 0, 0.2491], ["Zn", "1c", 0.5, 0.5, 0], ["Zn", "1d", 0.5, 0.5, 0.5], ["Zn", "2h", 0.5, 0.5, 0.2478], ["Zn", "4i", 0, 0.5, 0.1241], ["Zn", "4i", 0, 0.5, 0.3752], ["Ga", "1b", 0, 0, 0.5]], "relaxed_in": "r²SCAN", "starting_structure": "a calculated one from the Alexandria database"}, "ground_state": {"method": "r²SCAN", "program": "dft", "energy_above_hull_meV_per_atom": 60, "magnetic_order": "none"}, "notes_on_the_results": {"notes": ["The plasma frequency is 8.85 eV in the ab plane and 7.88 along c, with a root mean square of 8.54. On their own k-mesh, these sums have 0.28 states per eV and atom at the Fermi level.", "The resistivity times λ is 8.04 × 10⁻¹⁶ Ω m² in the ab plane and 10.7 along c, with a harmonic mean of 8.76."]}, "run_times": {"this_property": ["r²SCAN single point with band energies, 25 runs (16 atoms, 196 k-points): from 7 s (bands at 44 k-points) to 90 s (bands at 1,112 k-points) on 16 vCPUs, summing to 23 min.", "BoltzTraP2, band interpolation and Boltzmann transport, 5 runs (16 atoms): from 13 s (11 bands, 98 irreducible k-points) to 29 s (13 bands, 1,377 irreducible k-points) on 4 vCPUs (AMD EPYC), summing to 1.8 min.", "BoltzTraP2, band interpolation and Boltzmann transport, 2 runs (16 atoms, 13 bands): 90 s (3,780 irreducible k-points) and 11 min (10,008 irreducible k-points) on 32 vCPUs (AMD EPYC).", "Together these used 13 vCPU-hours."]}}